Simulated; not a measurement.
{"formula": "SrAlF5", "space_group": "C2/c", "property": "electric field gradients and quadrupole couplings", "method": {"name": "r²SCAN", "program": "dft", "known_error": "In our tests on 74 crystals, 83 quadrupole couplings of various elements lay typically 10% from the measured ones, and within 25% four times in five, though small ones can be far off."}, "notes": ["The gradients are for atoms at rest. Vzz is the tensor's principal value of largest size. A coupling is the size of eQVzz/h, for the isotope's tabulated quadrupole moment Q (Stone, IAEA, INDC(NDS)-0833, 2021). A site's number counts its element's sites in the structure's order.", "The remaining notes are on the crystal's structure and ground state.", "The gap of a halide in r²SCAN is typically 25 to 35% too narrow, by our tests."], "caution": "Some of these results are doubtful; see the notes after them.", "structure": {"cell": {"a": 9.061, "b": 6.585, "c": 7.521, "beta": 114.7}, "sites": [["Sr", "4e", 0, 0.4537, 0.25], ["Al", "4a", 0, 0, 0], ["F", "4e", 0, 0.0534, 0.25], ["F", "8f", 0.0131, 0.2714, 0.9728], ["F", "8f", 0.2126, 0.0185, 0.6091]], "relaxed_in": "r²SCAN", "starting_structure": "a calculated one from the Alexandria database"}, "values": {"sites": {"Sr": {"Vzz_1e21_V_per_m2": -2.78, "asymmetry": 0.38, "isotope": "87Sr", "quadrupole_coupling_size_MHz": 20.5, "highest_NQR_line_MHz": 3.38}, "Al": {"Vzz_1e21_V_per_m2": 2.87, "asymmetry": 0.83, "Vzz_axis": "towards a neighbouring F", "isotope": "27Al", "quadrupole_coupling_size_MHz": 10.2, "highest_NQR_line_MHz": 2.76}, "F1": {"Vzz_1e21_V_per_m2": 10.3, "asymmetry": 0.44}, "F2": {"Vzz_1e21_V_per_m2": 6.76, "asymmetry": 0.5}, "F3": {"Vzz_1e21_V_per_m2": 7.52, "asymmetry": 0.13}}}, "ground_state": {"method": "r²SCAN", "program": "dft", "energy_above_hull_meV_per_atom": 46, "magnetic_order": "none"}, "notes_on_the_results": {"notes": ["By Löwdin's projections, Al's p orbital along the axis of Vzz holds 0.35 electrons, and the two across it 0.36 each on average. These counts move charge from anions to cations, so they compare only between sites with like neighbours, and to about 0.03 electron. In our tests an imbalance of under 0.2 electron followed the gradient poorly.", "Where the asymmetry is near 1, Vzz's sign and axis say little.", "The remaining notes are on the crystal's structure and ground state.", "The crystal lies 46 meV per atom above another structure of this formula, a measured one (COD 1545625) in space group P2_1/c."]}, "run_times": {"this_property": ["r²SCAN single point with electric field gradients (14 atoms, 196 k-points): 27 s on 4 vCPUs (Intel Xeon).", "r²SCAN single point (14 atoms, 196 k-points): 37 s on 4 vCPUs (Intel Xeon).", "Together these used 4.3 vCPU-minutes."]}}